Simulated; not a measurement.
{"formula": "C14H16NiO2P2Se4", "space_group": "P-1", "property": "band gap", "method": {"name": "HSE06, without phonons or spin–orbit coupling, but for the values that name the coupling", "program": "dft", "known_error": ""}, "notes": ["If this gap lies between the filled and the empty d levels of Ni, HSE06 may overstate it, since in pyrite it sets such levels over 1 eV farther apart than GW does (Zhang and Jiang, 2021, Front. Chem. 9, 747972).", "Coordinates of k are in the reciprocal axes of the conventional cell."], "structure": {"cell": {"a": 7.114, "b": 8.032, "c": 8.937, "alpha": 70.41, "beta": 72.2, "gamma": 86.44}, "sites": [["Ni", "1a", 0, 0, 0], ["H", "2i", 0.0166, 0.2507, 0.3249], ["H", "2i", 0.072, 0.4431, 0.1446], ["H", "2i", 0.1591, 0.6766, 0.7885], ["H", "2i", 0.128, -0.0048, 0.6635], ["H", "2i", 0.2969, 0.8944, 0.423], ["H", "2i", 0.3798, 0.5204, 0.3778], ["H", "2i", 0.4561, 0.5795, 0.8623], ["H", "2i", 0.4944, 0.8931, 0.8381], ["C", "2i", 0.0455, 0.6354, 0.7479], ["C", "2i", 0.2199, 0.087, 0.5477], ["C", "2i", 0.2433, 0.263, 0.5354], ["C", "2i", 0.3139, 0.0311, 0.4136], ["C", "2i", 0.3617, 0.3837, 0.388], ["C", "2i", 0.4308, 0.1514, 0.2661], ["C", "2i", 0.4539, 0.3268, 0.2533], ["P", "2i", 0.1222, 0.3244, 0.7158], ["O", "2i", 0.1346, 0.5345, 0.6385], ["Se", "2i", 0.1734, 0.7935, 0.156], ["Se", "2i", 0.2563, 0.2131, 0.9139]], "relaxed_in": "r²SCAN+rVV10", "starting_structure": "a measured one from the Crystallography Open Database"}, "values": {"band_gap_eV": 2.91, "gap_type": "indirect", "valence_top_at": "zone-boundary point k = (0, 0, 0.5)", "conduction_bottom_at": "zone-boundary point k = (0.5, 0, 0.5)", "least_direct_gap_eV": 3.02, "least_direct_gap_at": "zone-boundary point k = (0.5, 0, 0.5)", "band_gap_with_spin_orbit_eV": 2.89}, "ground_state": {"method": "r²SCAN+rVV10", "program": "dft", "energy_above_hull_meV_per_atom": 158, "band_gap_eV": 1.41, "magnetic_order": "none"}, "notes_on_the_results": {"notes": ["The gap with spin–orbit coupling is HSE06's, less the 0.02 eV that the coupling takes from the gap in r²SCAN on this structure."]}, "run_times": {"this_property": ["HSE06 single point with band energies (39 atoms, 36 k-points, bands at 6 k-points): 38 s on 32 vCPUs (AMD EPYC).", "r²SCAN single point, 2 runs (39 atoms): 7 s (24 k-points) and 18 s (96 k-points) on 16 vCPUs (AMD EPYC).", "r²SCAN single point with band energies, 2 runs (39 atoms, 24 k-points): 11 s (bands at 14 k-points) and 18 s (bands at 93 k-points) on 16 vCPUs (AMD EPYC).", "r²SCAN+SOC single point with band energies (39 atoms, 24 k-points, with a search for the band edges over many further k-points): 19 s on 16 vCPUs (AMD EPYC).", "Together these used 40 vCPU-minutes.", "Of these, the runs added for a study of the band edges with spin–orbit coupling (methods run: r²SCAN, r²SCAN+SOC) used 19 vCPU-minutes.", "A calculation may also rest on runs that weren't added for it."]}}